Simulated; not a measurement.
{"formula": "Sr3Ru(CN)3", "space_group": "P6_3/m", "property": "surface energy and work function", "of": {"face": "(1 1 -2 0)", "termination": "N, with Sr (out of SrC) at 0.55 Å, N at 1.03 Å, C (out of SrC) at 1.20 Å, Sr at 1.58 Å and C at 1.88 Å beneath it as cut"}, "method": {"name": "r²SCAN on a slab", "program": "dft", "known_error": "In our r²SCAN tests on four faces of Fe and Ni, work functions were 0.25 to 1.0 eV too low, and Fe's mean surface energy matched measurement; other magnets' are untested."}, "notes": ["The slab was started in the crystal's magnetic order, and no other was tried at the face.", "The surface stress is rough: in our test on one face of a metal, it went from 0.8 to 1.9 N/m with the mesh and the thickness.", "The cut isn't flat, but goes round some atoms.", "The cut breaks 9.6 Sr–C (2.84 to 3.13 Å) and 9.6 Sr–N (2.55 to 2.97 Å) bonds per nm², for the two new faces together.", "The slab is bare and stoichiometric. A learned potential (PET-OMat) chose its cut and starting positions, from which r²SCAN relaxed it. A reconstruction may have been missed, and no other thickness was tried.", "The remaining notes are on the crystal's structure and ground state.", "Without a U, r²SCAN can turn an insulating salt or complex with moments into a metal.", "r²SCAN can give a metal moments that are too large, or that the real one lacks, and can choose the wrong order."], "caution": "The crystal's structure or ground state is in some doubt; see the notes after the results.", "values": {"surface_energy_J_per_m2": 0.65, "work_function_eV": 2.61, "tensile_surface_stress_averaged_over_directions_N_per_m": 0.5, "outer_atoms_move_out_from_slab_middle_A": {"N": -0.05}}, "structure": {"cell": {"a": 8.905, "c": 5.43}, "sites": [["Sr", "6h", 0.3666, 0.0682, 0.25], ["Ru", "2c", "1/3", "2/3", 0.25], ["C", "6h", 0.1415, 0.7038, 0.25], ["N", "6h", 0.0266, 0.7426, 0.25]], "relaxed_in": "r²SCAN", "starting_structure": "a guess, made by putting other elements into another crystal's structure, and relaxing or resizing it with learned potentials", "slab": {"atoms": 60, "thickness_A": 13.4, "surface_cell": {"a": 5.43, "b": 15.42, "gamma": 90.0}}}, "ground_state": {"method": "r²SCAN", "program": "dft", "energy_above_hull_meV_per_atom": 0, "magnetic_order": "ferromagnetic", "kind_of_order_is_decided_in_this_method": false}, "notes_on_the_results": {"notes": ["The remaining notes are on the crystal's structure and ground state.", "The magnetic order is undecided, since a rougher run with opposed spins, which are slight within the atomic spheres, ended near or below parallel spins and wasn't followed up."]}, "run_times": {"this_property": ["The learned potential PET-OMat, first guess at the structure, which DFT may not use (20 atoms): 6 s on 4 vCPUs (Intel Xeon).", "The learned potential PET-OMat, screening and relaxations of candidate slabs, 4 runs: from 3.4 min (at most 96 atoms, 1 face) to 10 min (at most 96 atoms, 10 faces) on 16 vCPUs (AMD EPYC), summing to 25 min.", "r²SCAN relaxation in a fixed cell, 4 runs (spin-polarised, cell with vacuum): from 92 s (40 atoms, 25 k-points, 10 steps) to 3.7 min (60 atoms, 21 k-points, 8 steps) on 16 vCPUs (Intel Xeon), summing to 11 min.", "r²SCAN single point, 7 runs: from 21 s (20 atoms, 588 k-points) to 6.6 min (40 atoms, 70 k-points, spin-polarised, cell with vacuum) on 16 vCPUs (Intel Xeon), summing to 20 min.", "r²SCAN single point with band energies (40 atoms, 49 k-points, bands at 8 k-points, cell with vacuum): 25 s on 16 vCPUs (Intel Xeon).", "Together these used 15 vCPU-hours.", "These runs were for 3 cuts of its faces together."]}}